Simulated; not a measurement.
{"formula": "Ba2CdReO6", "space_group": "Fm-3m", "property": "phonon spectrum", "method": {"name": "harmonic phonons by finite displacements in r²SCAN", "program": "Our DFT code for the forces and phonopy 4.13 for the dynamical matrices, with our own scripts for the force constants, their interpolation and the sums", "known_error": "In our tests of r²SCAN, 11 of 136 crystals with a measured structure had an imaginary mode, and in 7 crystals whose lowest mode was at 20i to 73i cm⁻¹, VASP's lay within 9 cm⁻¹ of it. Those tests had phonopy's usual interpolation, and not this one, which hasn't been tested against measurement. It's least sure for the softest sound waves, which it can make too stiff or too soft, above all in layers, chains or molecules."}, "notes": ["The force constants are from frozen waves at 4 distinct wavevectors, on a superlattice that is at least 11 Å across.", "Its magnetic state has less symmetry than its space group, as has any distortion that comes with it, which can split modes, and where it makes two kinds of one named point, the softer is listed.", "The zone's boundary is listed only where a wave doubles the cell.", "A negative frequency is an imaginary one.", "The values leave out spin–orbit coupling.", "The remaining notes are on the crystal's structure and ground state.", "The magnetic orders were compared without spin–orbit coupling, which is strong on Re, and can change which is lowest.", "r²SCAN can choose the wrong magnetic order, or give one to a crystal that really has none."], "caution": "Some of these results are doubtful; see the notes after them.", "structure": {"cell": {"a": 8.34}, "sites": [["Ba", "8c", 0.25, 0.25, 0.25], ["Cd", "4a", 0, 0, 0], ["Re", "4b", 0.5, 0.5, 0.5], ["O", "24e", 0.2703, 0, 0]], "relaxed_in": "r²SCAN", "starting_structure": "a calculated one from the Materials Project"}, "values": {"has_imaginary_modes": true, "most_imaginary_frequency_cm-1": -426, "most_imaginary_at": "X", "highest_frequency_cm-1": 818, "optical_frequencies_at_gamma_cm-1": [-65, -46, -46, 98, 98, 98, 98, 101, 102, 163, 163, 167, 192, 215, 215, 295, 306, 306, 329, 329, 333, 414, 414, 596, 608, 608, 818], "frequencies_at_zone_boundary_cm-1": {"X": [-426, 47, 73, 75, 76, 80, 82, 85, 87, 94, 105, 147, 149, 172, 175, 177, 220, 225, 243, 326, 333, 334, 365, 393, 396, 501, 592, 601, 611, 684], "L": [-57, -57, 68, 72, 72, 80, 82, 86, 86, 111, 111, 148, 152, 152, 158, 178, 251, 251, 265, 265, 321, 321, 374, 379, 449, 449, 541, 541, 639, 747]}, "dispersion_cm-1": {"(ζ, 0, 0)": {"ζ = 0": [-65, -46, -46, 0, 0, 0, 98, 98, 98, 98, 101, 102, 163, 163, 167, 192, 215, 215, 295, 306, 306, 329, 329, 333, 414, 414, 596, 608, 608, 818], "ζ = 1/2*": [-134, -7, 51, 58, 73, 86, 87, 91, 92, 95, 101, 101, 132, 155, 170, 170, 211, 222, 234, 310, 321, 335, 346, 378, 382, 490, 567, 604, 611, 766], "ζ = 1": [-426, 47, 73, 75, 76, 80, 82, 85, 87, 94, 105, 147, 149, 172, 175, 177, 220, 225, 243, 326, 333, 334, 365, 393, 396, 501, 592, 601, 611, 684]}, "(ζ, ζ, 0)": {"ζ = 0": [-65, -46, -46, 0, 0, 0, 98, 98, 98, 98, 101, 102, 163, 163, 167, 192, 215, 215, 295, 306, 306, 329, 329, 333, 414, 414, 596, 608, 608, 818], "ζ = 1/2*": [-42, 68, 69, 77, 85, 89, 90, 92, 100, 105, 113, 132, 156, 159, 171, 209, 225, 237, 292, 306, 322, 333, 360, 369, 385, 431, 528, 618, 620, 750], "ζ = 1": [-426, 47, 73, 75, 76, 80, 82, 85, 87, 94, 105, 147, 149, 172, 175, 177, 220, 225, 243, 326, 333, 334, 365, 393, 396, 501, 592, 601, 611, 684]}, "(ζ, ζ, ζ)": {"ζ = 0": [-65, -46, -46, 0, 0, 0, 98, 98, 98, 98, 101, 102, 163, 163, 167, 192, 215, 215, 295, 306, 306, 329, 329, 333, 414, 414, 596, 608, 608, 818], "ζ = 1/4*": [26, 30, 47, 52, 65, 79, 87, 92, 95, 103, 106, 110, 160, 162, 173, 210, 215, 230, 297, 312, 316, 329, 346, 359, 409, 419, 573, 589, 629, 783], "ζ = 1/2": [40, 63, 73, 75, 77, 80, 83, 96, 100, 108, 112, 151, 154, 155, 158, 206, 232, 245, 308, 314, 320, 348, 364, 387, 441, 445, 527, 541, 646, 753]}}, "density_of_states": {"bin_width_cm-1": 50, "percent_of_modes": [3, 23, 12, 11, 9, 2, 10, 8, 3, 1, 1, 4, 5, 0, 2, 1, 0], "percent_imaginary": 3.5}, "mean_frequency_cm-1": null, "zero_point_energy_meV_per_atom": null, "vibrational_entropy_J_per_K_mol_atoms": null, "isochoric_heat_capacity_J_per_K_mol_atoms": null}, "ground_state": {"method": "r²SCAN", "program": "our DFT code", "energy_above_hull_meV_per_atom": 0, "magnetic_order": "ferromagnetic"}, "notes_on_the_results": {"notes": ["For the interpolation, each force constant is shared among its pair's periodic images, with weights that fall as the seventh power of their distance, and the shares are then adjusted to meet Born and Huang's conditions of rotational invariance and zero stress. That leaves the modes at the superlattice's own wavevectors as they were calculated.", "With so small a gap the electrons are smeared by 0.15 eV, as a metal's are, which can put some of them across it.", "The band gap in r²SCAN is too small for Born charges, so the LO–TO splitting is left out near Γ, and the top of each band of modes may be too low. So may the highest frequency, and any gap between the bands may be too wide or not be real.", "There are imaginary modes at 3 of the 4 wavevectors that were calculated. The lowest calculated mode is 426i cm⁻¹ at X. It has 100% of its kinetic energy on O, and moves the atoms mostly across the wavevector. O moves furthest. So the crystal, as calculated, would distort at 0 K.", "The sums over the modes don't count as values, since they need every mode to be real. With every imaginary mode, which is 3.5% of all, taken as a real one of the same size, the sums over the zone give a mean frequency of 251 cm⁻¹, a zero-point energy of 46.6 meV per atom, and at 298 K an entropy of 29.7 and a heat capacity of 21.3 J/(K·mol of atoms). The lowest gap in the spectrum runs from 646 to 684 cm⁻¹.", "In a magnet with a gap, an imaginary mode of over half the spectrum's highest frequency may mean that the electrons' calculated state is itself unstable, or nearly so, to another order of charges or orbitals. Its size may then be far off, and it needn't show that the real crystal distorts.", "The forces are those of its calculated ferromagnetic order at 0 K.", "The dispersion's lines are in the reciprocal axes of the conventional cell, and run from Γ up to the wave that doubles the primitive cell. A point with * is interpolated, which is least sure for the lowest branches, and can make a real mode imaginary, or an imaginary one real. The moments make some equivalent directions unlike. Each line is only one of those, and its indices don't say which. Without the LO–TO splitting, its longitudinal modes may be too low at ζ = 0, and any interpolated point is less sure.", "The remaining notes are on the crystal's structure and ground state.", "A distortion to a lower symmetry strains the crystal by up to 0.4% and shifts atoms by up to 0.02 Å, which is averaged out in the structure that is given.", "Without a U, the gap in r²SCAN of a compound with moments on an open d shell can be several times too narrow."]}, "run_times": {"this_property": ["Our DFT code, r²SCAN single point, 35 runs (spin-polarised): from 13 s (10 atoms, 8×8×8 k-mesh) to 2.1 min (20 atoms, 256 k-points) on 16 vCPUs (AMD EPYC), summing to 46 min.", "phonopy, phonon spectrum and thermal properties from given force constants (10 atoms): 2 s on 4 vCPUs (AMD EPYC).", "phonopy, phonon spectrum and thermal properties from given force constants (10 atoms): 1 s on 1 vCPU (Intel Xeon).", "phonopy, phonon density of states from given force constants (10 atoms): 1 s on 1 vCPU (Intel Xeon).", "phonopy, phonon dispersion from given force constants (10 atoms): 1 s on 1 vCPU (Intel Xeon).", "Together these used 12 vCPU-hours."]}}